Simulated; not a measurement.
{"series": "A molecule breaks one of a surface atom's bonds (the etchant: HF; the surface: Si(100)-(2×1), with one H on each dimer atom; the site: 1; the bond: to *SiH (a dimer bond); the atom's end groups: F; the atom's bonds to the solid: 3; the reacting element: Ge)", "what_changes": "the proton's relay", "about": "These values are gathered from the members' own records, and the series may have further members that aren't given here. A pair of members is compared in the methods that have both. The methods disagree on it if two put it in opposite orders, each by more than any stated margin, and it's otherwise too close to tell if one is within that margin. Signs are counted likewise. A percentage is null where the mean size is within the margin. Agreement between methods doesn't show that they're right.", "quantities": [{"quantity": "the barrier from the lowest earlier minimum on the surface to the saddle, in eV", "methods_and_checks": [{"for": ["H₂O"], "about": "Plane-wave PAW DFT on slabs in the DFT code, with no zero-point terms. A learned potential proposed the structures, r²SCAN+rVV10 converged them, and any other method is a single point on those. Where 17 saddles from the same search were set against experiments, mostly for small molecules on silicon and metals, r²SCAN+rVV10's energy from the gas was off by 0.38 eV on average (70% of their mean size), and too low in 16. Against seven measured activation energies of eliminations from silanes, halodisilanes and germanes in the gas, r²SCAN+rVV10 with zero-point terms was off by 0.18 eV on average (8%), and missed our mark on the changes between like reactions (0.28 eV off, or about 100% of their mean size). On those molecules ωB97M-V (7%) and CCSD(T) (5%) met our marks. The highest step of one atom's removal didn't predict the measured activation energies of eight whole etches of Si and SiO₂, and missed our mark. Three of those, all by halogens or their atoms, had a stage for which no path to a stable product was found, and the other five were off by 0.8 eV on average (about 80%). RPBE has no dispersion term, so can put a state that dispersion binds, as it does a large adsorbed molecule, far too high. The methods' agreement is therefore also counted without it."}, {"for": ["none"], "about": "Plane-wave PAW DFT on slabs in the DFT code, with no zero-point terms. A learned potential proposed the structures, r²SCAN+rVV10 converged them, and any other method is a single point on those. Where 17 saddles from the same search were set against experiments, mostly for small molecules on silicon and metals, r²SCAN+rVV10's energy from the gas was off by 0.38 eV on average (70% of their mean size), and too low in 16. Against seven measured activation energies of eliminations from silanes, halodisilanes and germanes in the gas, r²SCAN+rVV10 with zero-point terms was off by 0.18 eV on average (8%), and missed our mark on the changes between like reactions (0.28 eV off, or about 100% of their mean size). On those molecules ωB97M-V (7%) and CCSD(T) (5%) met our marks. The highest step of one atom's removal didn't predict the measured activation energies of eight whole etches of Si and SiO₂, and missed our mark. Three of those, all by halogens or their atoms, had a stage for which no path to a stable product was found, and the other five were off by 0.8 eV on average (about 80%). RPBE has no dispersion term, so can put a state that dispersion binds, as it does a large adsorbed molecule, far too high. The methods' agreement is therefore also counted without it. A value “on a cluster” is a hybrid's on the slab, corrected to the named method on a cluster that is cut from it, and so isn't independent of that hybrid's."}], "members": [{"member": "H₂O", "note": "Its own record lists a doubt.", "r²SCAN+rVV10": 1.52, "HSE06-D3(BJ)": 1.61, "rev-vdW-DF2": 1.49, "RPBE": 1.84, "ωB97M-V": 1.71}, {"member": "none", "note": "Its own record lists a doubt.", "r²SCAN+rVV10": 1.63, "CCSD(T) on a cluster": 1.95, "HSE06-D3(BJ)": 1.7, "rev-vdW-DF2": 1.53, "RPBE": 1.58, "ωB97M-V": 1.82}], "agreement": {"margin": 0.03, "all methods but RPBE and CCSD(T) on a cluster": {"on_each_member's_sign": {"agree": 2, "disagree": 0}, "on_each_pair's_order": {"agree": 1, "disagree": 0}}, "all methods": {"on_each_member's_sign": {"agree": 2, "disagree": 0}, "on_each_pair's_order": {"agree": 0, "disagree": 1}}, "HSE06-D3(BJ) against r²SCAN+rVV10": {"on_each_member's_sign": {"agree": 2, "disagree": 0}, "on_each_pair's_order": {"agree": 1, "disagree": 0}, "mean_difference": 0.08, "mean_absolute_difference_as_percent_of_the_mean_size": 5.1, "mean_absolute_difference_in_changes_between_members_as_percent_of_their_mean_size": 18.2}, "rev-vdW-DF2 against r²SCAN+rVV10": {"on_each_member's_sign": {"agree": 2, "disagree": 0}, "on_each_pair's_order": {"agree": 1, "disagree": 0}, "mean_difference": -0.065, "mean_absolute_difference_as_percent_of_the_mean_size": 4.1, "mean_absolute_difference_in_changes_between_members_as_percent_of_their_mean_size": 63.6}, "ωB97M-V against r²SCAN+rVV10": {"on_each_member's_sign": {"agree": 2, "disagree": 0}, "on_each_pair's_order": {"agree": 1, "disagree": 0}, "mean_difference": 0.19, "mean_absolute_difference_as_percent_of_the_mean_size": 12.1, "mean_absolute_difference_in_changes_between_members_as_percent_of_their_mean_size": 0.0}, "RPBE against r²SCAN+rVV10": {"on_each_member's_sign": {"agree": 2, "disagree": 0}, "on_each_pair's_order": {"agree": 0, "disagree": 1}, "mean_difference": 0.135, "mean_absolute_difference_as_percent_of_the_mean_size": 11.7, "mean_absolute_difference_in_changes_between_members_as_percent_of_their_mean_size": 336.4}}}, {"quantity": "the largest rise on the whole way from the reactants to the products, any desorption included, in eV", "methods_and_checks": [{"for": ["H₂O"], "about": "Plane-wave PAW DFT on slabs in the DFT code, with no zero-point terms. A learned potential proposed the structures, r²SCAN+rVV10 converged them, and any other method is a single point on those. Where 17 saddles from the same search were set against experiments, mostly for small molecules on silicon and metals, r²SCAN+rVV10's energy from the gas was off by 0.38 eV on average (70% of their mean size), and too low in 16. Against seven measured activation energies of eliminations from silanes, halodisilanes and germanes in the gas, r²SCAN+rVV10 with zero-point terms was off by 0.18 eV on average (8%), and missed our mark on the changes between like reactions (0.28 eV off, or about 100% of their mean size). On those molecules ωB97M-V (7%) and CCSD(T) (5%) met our marks. The highest step of one atom's removal didn't predict the measured activation energies of eight whole etches of Si and SiO₂, and missed our mark. Three of those, all by halogens or their atoms, had a stage for which no path to a stable product was found, and the other five were off by 0.8 eV on average (about 80%). RPBE has no dispersion term, so can put a state that dispersion binds, as it does a large adsorbed molecule, far too high. The methods' agreement is therefore also counted without it."}, {"for": ["none"], "about": "Plane-wave PAW DFT on slabs in the DFT code, with no zero-point terms. A learned potential proposed the structures, r²SCAN+rVV10 converged them, and any other method is a single point on those. Where 17 saddles from the same search were set against experiments, mostly for small molecules on silicon and metals, r²SCAN+rVV10's energy from the gas was off by 0.38 eV on average (70% of their mean size), and too low in 16. Against seven measured activation energies of eliminations from silanes, halodisilanes and germanes in the gas, r²SCAN+rVV10 with zero-point terms was off by 0.18 eV on average (8%), and missed our mark on the changes between like reactions (0.28 eV off, or about 100% of their mean size). On those molecules ωB97M-V (7%) and CCSD(T) (5%) met our marks. The highest step of one atom's removal didn't predict the measured activation energies of eight whole etches of Si and SiO₂, and missed our mark. Three of those, all by halogens or their atoms, had a stage for which no path to a stable product was found, and the other five were off by 0.8 eV on average (about 80%). RPBE has no dispersion term, so can put a state that dispersion binds, as it does a large adsorbed molecule, far too high. The methods' agreement is therefore also counted without it. A value “on a cluster” is a hybrid's on the slab, corrected to the named method on a cluster that is cut from it, and so isn't independent of that hybrid's."}], "members": [{"member": "H₂O", "note": "Its own record lists a doubt.", "r²SCAN+rVV10": 1.52, "HSE06-D3(BJ)": 1.61, "rev-vdW-DF2": 1.49, "RPBE": 1.84, "ωB97M-V": 1.71}, {"member": "none", "note": "Its own record lists a doubt.", "r²SCAN+rVV10": 1.63, "CCSD(T) on a cluster": 1.95, "HSE06-D3(BJ)": 1.7, "rev-vdW-DF2": 1.53, "RPBE": 1.58, "ωB97M-V": 1.82}], "agreement": {"margin": 0.03, "all methods but RPBE and CCSD(T) on a cluster": {"on_each_member's_sign": {"agree": 2, "disagree": 0}, "on_each_pair's_order": {"agree": 1, "disagree": 0}}, "all methods": {"on_each_member's_sign": {"agree": 2, "disagree": 0}, "on_each_pair's_order": {"agree": 0, "disagree": 1}}, "HSE06-D3(BJ) against r²SCAN+rVV10": {"on_each_member's_sign": {"agree": 2, "disagree": 0}, "on_each_pair's_order": {"agree": 1, "disagree": 0}, "mean_difference": 0.08, "mean_absolute_difference_as_percent_of_the_mean_size": 5.1, "mean_absolute_difference_in_changes_between_members_as_percent_of_their_mean_size": 18.2}, "rev-vdW-DF2 against r²SCAN+rVV10": {"on_each_member's_sign": {"agree": 2, "disagree": 0}, "on_each_pair's_order": {"agree": 1, "disagree": 0}, "mean_difference": -0.065, "mean_absolute_difference_as_percent_of_the_mean_size": 4.1, "mean_absolute_difference_in_changes_between_members_as_percent_of_their_mean_size": 63.6}, "ωB97M-V against r²SCAN+rVV10": {"on_each_member's_sign": {"agree": 2, "disagree": 0}, "on_each_pair's_order": {"agree": 1, "disagree": 0}, "mean_difference": 0.19, "mean_absolute_difference_as_percent_of_the_mean_size": 12.1, "mean_absolute_difference_in_changes_between_members_as_percent_of_their_mean_size": 0.0}, "RPBE against r²SCAN+rVV10": {"on_each_member's_sign": {"agree": 2, "disagree": 0}, "on_each_pair's_order": {"agree": 0, "disagree": 1}, "mean_difference": 0.135, "mean_absolute_difference_as_percent_of_the_mean_size": 11.7, "mean_absolute_difference_in_changes_between_members_as_percent_of_their_mean_size": 336.4}}}, {"quantity": "the saddle's energy from the gas, in eV", "methods_and_checks": [{"for": ["H₂O"], "about": "Plane-wave PAW DFT on slabs in the DFT code, with no zero-point terms. A learned potential proposed the structures, r²SCAN+rVV10 converged them, and any other method is a single point on those. Where 17 saddles from the same search were set against experiments, mostly for small molecules on silicon and metals, r²SCAN+rVV10's energy from the gas was off by 0.38 eV on average (70% of their mean size), and too low in 16. Against seven measured activation energies of eliminations from silanes, halodisilanes and germanes in the gas, r²SCAN+rVV10 with zero-point terms was off by 0.18 eV on average (8%), and missed our mark on the changes between like reactions (0.28 eV off, or about 100% of their mean size). On those molecules ωB97M-V (7%) and CCSD(T) (5%) met our marks. The highest step of one atom's removal didn't predict the measured activation energies of eight whole etches of Si and SiO₂, and missed our mark. Three of those, all by halogens or their atoms, had a stage for which no path to a stable product was found, and the other five were off by 0.8 eV on average (about 80%). RPBE has no dispersion term, so can put a state that dispersion binds, as it does a large adsorbed molecule, far too high. The methods' agreement is therefore also counted without it."}, {"for": ["none"], "about": "Plane-wave PAW DFT on slabs in the DFT code, with no zero-point terms. A learned potential proposed the structures, r²SCAN+rVV10 converged them, and any other method is a single point on those. Where 17 saddles from the same search were set against experiments, mostly for small molecules on silicon and metals, r²SCAN+rVV10's energy from the gas was off by 0.38 eV on average (70% of their mean size), and too low in 16. Against seven measured activation energies of eliminations from silanes, halodisilanes and germanes in the gas, r²SCAN+rVV10 with zero-point terms was off by 0.18 eV on average (8%), and missed our mark on the changes between like reactions (0.28 eV off, or about 100% of their mean size). On those molecules ωB97M-V (7%) and CCSD(T) (5%) met our marks. The highest step of one atom's removal didn't predict the measured activation energies of eight whole etches of Si and SiO₂, and missed our mark. Three of those, all by halogens or their atoms, had a stage for which no path to a stable product was found, and the other five were off by 0.8 eV on average (about 80%). RPBE has no dispersion term, so can put a state that dispersion binds, as it does a large adsorbed molecule, far too high. The methods' agreement is therefore also counted without it. A value “on a cluster” is a hybrid's on the slab, corrected to the named method on a cluster that is cut from it, and so isn't independent of that hybrid's."}], "members": [{"member": "H₂O", "note": "Its own record lists a doubt.", "r²SCAN+rVV10": 0.54, "HSE06-D3(BJ)": 0.74, "rev-vdW-DF2": 0.6, "RPBE": 1.43, "ωB97M-V": 0.81}, {"member": "none", "note": "Its own record lists a doubt.", "r²SCAN+rVV10": 1.07, "CCSD(T) on a cluster": 1.44, "HSE06-D3(BJ)": 1.22, "rev-vdW-DF2": 1.02, "RPBE": 1.39, "ωB97M-V": 1.28}], "agreement": {"margin": 0.03, "all methods but RPBE and CCSD(T) on a cluster": {"on_each_member's_sign": {"agree": 2, "disagree": 0}, "on_each_pair's_order": {"agree": 1, "disagree": 0}}, "all methods": {"on_each_member's_sign": {"agree": 2, "disagree": 0}, "on_each_pair's_order": {"agree": 0, "disagree": 1}}, "HSE06-D3(BJ) against r²SCAN+rVV10": {"on_each_member's_sign": {"agree": 2, "disagree": 0}, "on_each_pair's_order": {"agree": 1, "disagree": 0}, "mean_difference": 0.175, "mean_absolute_difference_as_percent_of_the_mean_size": 21.7, "mean_absolute_difference_in_changes_between_members_as_percent_of_their_mean_size": 9.4}, "rev-vdW-DF2 against r²SCAN+rVV10": {"on_each_member's_sign": {"agree": 2, "disagree": 0}, "on_each_pair's_order": {"agree": 1, "disagree": 0}, "mean_difference": 0.005, "mean_absolute_difference_as_percent_of_the_mean_size": 6.8, "mean_absolute_difference_in_changes_between_members_as_percent_of_their_mean_size": 20.8}, "ωB97M-V against r²SCAN+rVV10": {"on_each_member's_sign": {"agree": 2, "disagree": 0}, "on_each_pair's_order": {"agree": 1, "disagree": 0}, "mean_difference": 0.24, "mean_absolute_difference_as_percent_of_the_mean_size": 29.8, "mean_absolute_difference_in_changes_between_members_as_percent_of_their_mean_size": 11.3}, "RPBE against r²SCAN+rVV10": {"on_each_member's_sign": {"agree": 2, "disagree": 0}, "on_each_pair's_order": {"agree": 0, "disagree": 1}, "mean_difference": 0.605, "mean_absolute_difference_as_percent_of_the_mean_size": 75.2, "mean_absolute_difference_in_changes_between_members_as_percent_of_their_mean_size": 107.5}}}, {"quantity": "the adsorption energy, in eV", "methods_and_checks": [{"for": ["H₂O"], "about": "Plane-wave PAW DFT on slabs in the DFT code, with no zero-point terms. A learned potential proposed the structures, r²SCAN+rVV10 converged them, and any other method is a single point on those. Where 17 saddles from the same search were set against experiments, mostly for small molecules on silicon and metals, r²SCAN+rVV10's energy from the gas was off by 0.38 eV on average (70% of their mean size), and too low in 16. Against seven measured activation energies of eliminations from silanes, halodisilanes and germanes in the gas, r²SCAN+rVV10 with zero-point terms was off by 0.18 eV on average (8%), and missed our mark on the changes between like reactions (0.28 eV off, or about 100% of their mean size). On those molecules ωB97M-V (7%) and CCSD(T) (5%) met our marks. The highest step of one atom's removal didn't predict the measured activation energies of eight whole etches of Si and SiO₂, and missed our mark. Three of those, all by halogens or their atoms, had a stage for which no path to a stable product was found, and the other five were off by 0.8 eV on average (about 80%). RPBE has no dispersion term, so can put a state that dispersion binds, as it does a large adsorbed molecule, far too high. The methods' agreement is therefore also counted without it."}, {"for": ["none"], "about": "Plane-wave PAW DFT on slabs in the DFT code, with no zero-point terms. A learned potential proposed the structures, r²SCAN+rVV10 converged them, and any other method is a single point on those. Where 17 saddles from the same search were set against experiments, mostly for small molecules on silicon and metals, r²SCAN+rVV10's energy from the gas was off by 0.38 eV on average (70% of their mean size), and too low in 16. Against seven measured activation energies of eliminations from silanes, halodisilanes and germanes in the gas, r²SCAN+rVV10 with zero-point terms was off by 0.18 eV on average (8%), and missed our mark on the changes between like reactions (0.28 eV off, or about 100% of their mean size). On those molecules ωB97M-V (7%) and CCSD(T) (5%) met our marks. The highest step of one atom's removal didn't predict the measured activation energies of eight whole etches of Si and SiO₂, and missed our mark. Three of those, all by halogens or their atoms, had a stage for which no path to a stable product was found, and the other five were off by 0.8 eV on average (about 80%). RPBE has no dispersion term, so can put a state that dispersion binds, as it does a large adsorbed molecule, far too high. The methods' agreement is therefore also counted without it. A value “on a cluster” is a hybrid's on the slab, corrected to the named method on a cluster that is cut from it, and so isn't independent of that hybrid's."}], "members": [{"member": "H₂O", "note": "Its own record lists a doubt.", "r²SCAN+rVV10": -0.97, "rev-vdW-DF2": -0.89, "RPBE": -0.41, "ωB97M-V": -0.9}, {"member": "none", "note": "Its own record lists a doubt.", "r²SCAN+rVV10": -0.56, "CCSD(T) on a cluster": -0.51, "HSE06-D3(BJ)": -0.48, "rev-vdW-DF2": -0.51, "RPBE": -0.2, "ωB97M-V": -0.54}]}, {"quantity": "the reaction energy, in eV", "methods_and_checks": [{"for": ["H₂O"], "about": "Plane-wave PAW DFT on slabs in the DFT code, with no zero-point terms. A learned potential proposed the structures, r²SCAN+rVV10 converged them, and any other method is a single point on those. Where 17 saddles from the same search were set against experiments, mostly for small molecules on silicon and metals, r²SCAN+rVV10's energy from the gas was off by 0.38 eV on average (70% of their mean size), and too low in 16. Against seven measured activation energies of eliminations from silanes, halodisilanes and germanes in the gas, r²SCAN+rVV10 with zero-point terms was off by 0.18 eV on average (8%), and missed our mark on the changes between like reactions (0.28 eV off, or about 100% of their mean size). On those molecules ωB97M-V (7%) and CCSD(T) (5%) met our marks. The highest step of one atom's removal didn't predict the measured activation energies of eight whole etches of Si and SiO₂, and missed our mark. Three of those, all by halogens or their atoms, had a stage for which no path to a stable product was found, and the other five were off by 0.8 eV on average (about 80%). RPBE has no dispersion term, so can put a state that dispersion binds, as it does a large adsorbed molecule, far too high. The methods' agreement is therefore also counted without it. A relay comes back unchanged, so it can't change this energy. Any differences here only show which forms of the surface and the product each case's search found."}, {"for": ["none"], "about": "Plane-wave PAW DFT on slabs in the DFT code, with no zero-point terms. A learned potential proposed the structures, r²SCAN+rVV10 converged them, and any other method is a single point on those. Where 17 saddles from the same search were set against experiments, mostly for small molecules on silicon and metals, r²SCAN+rVV10's energy from the gas was off by 0.38 eV on average (70% of their mean size), and too low in 16. Against seven measured activation energies of eliminations from silanes, halodisilanes and germanes in the gas, r²SCAN+rVV10 with zero-point terms was off by 0.18 eV on average (8%), and missed our mark on the changes between like reactions (0.28 eV off, or about 100% of their mean size). On those molecules ωB97M-V (7%) and CCSD(T) (5%) met our marks. The highest step of one atom's removal didn't predict the measured activation energies of eight whole etches of Si and SiO₂, and missed our mark. Three of those, all by halogens or their atoms, had a stage for which no path to a stable product was found, and the other five were off by 0.8 eV on average (about 80%). RPBE has no dispersion term, so can put a state that dispersion binds, as it does a large adsorbed molecule, far too high. The methods' agreement is therefore also counted without it. A value “on a cluster” is a hybrid's on the slab, corrected to the named method on a cluster that is cut from it, and so isn't independent of that hybrid's. A relay comes back unchanged, so it can't change this energy. Any differences here only show which forms of the surface and the product each case's search found."}], "members": [{"member": "H₂O", "note": "Its own record lists a doubt.", "r²SCAN+rVV10": -0.73, "HSE06-D3(BJ)": -0.52, "rev-vdW-DF2": -0.61, "RPBE": -0.18, "ωB97M-V": -0.75}, {"member": "none", "note": "Its own record lists a doubt.", "r²SCAN+rVV10": -0.73, "CCSD(T) on a cluster": -0.64, "HSE06-D3(BJ)": -0.52, "rev-vdW-DF2": -0.61, "RPBE": -0.18, "ωB97M-V": -0.75}], "agreement": {"margin": 0.03, "all methods but RPBE and CCSD(T) on a cluster": {"on_each_member's_sign": {"agree": 2, "disagree": 0}, "on_each_pair's_order": {"agree": 0, "disagree": 0, "too_close_to_tell": 1}}, "all methods": {"on_each_member's_sign": {"agree": 2, "disagree": 0}, "on_each_pair's_order": {"agree": 0, "disagree": 0, "too_close_to_tell": 1}}, "HSE06-D3(BJ) against r²SCAN+rVV10": {"on_each_member's_sign": {"agree": 2, "disagree": 0}, "on_each_pair's_order": {"agree": 0, "disagree": 0, "too_close_to_tell": 1}, "mean_difference": 0.21, "mean_absolute_difference_as_percent_of_the_mean_size": 28.8, "mean_absolute_difference_in_changes_between_members_as_percent_of_their_mean_size": null}, "rev-vdW-DF2 against r²SCAN+rVV10": {"on_each_member's_sign": {"agree": 2, "disagree": 0}, "on_each_pair's_order": {"agree": 0, "disagree": 0, "too_close_to_tell": 1}, "mean_difference": 0.12, "mean_absolute_difference_as_percent_of_the_mean_size": 16.4, "mean_absolute_difference_in_changes_between_members_as_percent_of_their_mean_size": null}, "ωB97M-V against r²SCAN+rVV10": {"on_each_member's_sign": {"agree": 2, "disagree": 0}, "on_each_pair's_order": {"agree": 0, "disagree": 0, "too_close_to_tell": 1}, "mean_difference": -0.02, "mean_absolute_difference_as_percent_of_the_mean_size": 2.7, "mean_absolute_difference_in_changes_between_members_as_percent_of_their_mean_size": null}, "RPBE against r²SCAN+rVV10": {"on_each_member's_sign": {"agree": 2, "disagree": 0}, "on_each_pair's_order": {"agree": 0, "disagree": 0, "too_close_to_tell": 1}, "mean_difference": 0.55, "mean_absolute_difference_as_percent_of_the_mean_size": 75.3, "mean_absolute_difference_in_changes_between_members_as_percent_of_their_mean_size": null}}}]}